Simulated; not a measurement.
{"formula": "Ca4Pt", "space_group": "I4_1/amd", "property": "optical response and colour of a metal", "method": {"name": "r²SCAN", "program": "dft", "known_error": "In our tests on 21 metals, its reflectance near 633 nm missed the measured one by 4 percentage points in the median, but by 19 to 28 in copper, TiN and AuAl₂, and in an earlier test by 38 in VN."}, "notes": ["The spectrum is that of independent particles, without local fields or spin–orbit coupling. The free electrons' damping isn't calculated, but taken as 0.1 eV. The transitions between bands are smeared by 0.1 eV, and their lifetimes, which would smooth peaks and dips, are left out.", "A reflectance is a flat surface's at normal incidence, and the colour is that of its mirror reflection in daylight. They and ε are means over polarisations. The film is free-standing and has that mean ε, and the sunlight is AM1.5G. The sphere is far smaller than the wavelength, and a value for a range is a mean over photon energy.", "The lowest plasmon is taken as the first energy at which ε₁ rises through zero with an ε₂ under 2, or under 5 if that zero is sharp. The strongest peak of energy loss can lie far higher. Over 8 eV ε₁ often grazes zero, so the plasmon can be many eV wide, and another zero could have counted. Its energy hasn't been tested against measurement."], "values": {"unscreened_plasma_energy_of_free_electrons_eV": 2.83, "polarisation_of_plasmon_and_onset": "none, as they are those of the mean ε", "lowest_plasmon_eV": 9.15, "interband_onset_eV": null, "reflectance_percent": {"450 nm": 57, "550 nm": 67, "633 nm": 74, "650 nm": 75}, "permittivity_at_633_nm": {"ε1": -9.0, "ε2": 5.5}, "interband_ε2": {"0.5 eV": 64, "0.75 eV": 36, "1 eV": 36, "1.25 eV": 20, "1.5 eV": 13, "2 eV": 5.0, "3 eV": 2.0, "5 eV": 3.0}, "plasmonic_quality_−ε1/ε2_at_633_nm": 1.7, "colour_CIELAB": {"L*": 86, "a*": 2, "b*": 10, "C*": 11}, "sunlight_absorbed_by_an_opaque_piece_percent": 32, "daylight_through_a_10_nm_film_percent": 59, "width_of_hyperbolic_range_eV": 0.0, "absorption_of_a_small_sphere_in_water_um2_per_um3": {"400 to 700 nm": 62, "700 to 1350 nm": 5.6}, "mean_interband_ε2_from_800_to_2500_nm": 31}, "structure": {"origin_choice": 2, "cell": {"a": 9.166, "c": 8.232}, "sites": [["Ca", "16h", 0, 0.0528, 0.198], ["Pt", "4a", 0, 0.75, 0.125]], "relaxed_in": "r²SCAN", "starting_structure": "a calculated one, made by putting other elements into a structure from the Materials Project or the Crystallography Open Database and relaxing it with the learned potential PET-OMat"}, "ground_state": {"method": "r²SCAN", "program": "dft", "energy_above_hull_meV_per_atom": 11, "magnetic_order": "none"}, "notes_on_the_results": {"notes": ["The free electrons' plasma energy is 2.83 eV (2.8 across c and 2.9 along c). The mean ε₁ first rises through zero at 3.24 eV, but with an ε₂ of 2.3 that is too damped to count as a plasmon. With such a loss a zero counts only if its width is under a fifth of its energy, and this one's width is 0.98 eV. The lowest zero that is sharp, or has little loss, is the plasmon at 9.15 eV.", "Up to 8 eV, the mean ε₂ of the transitions between bands has local peaks of 3.8 at 3.8 eV and 4.0 at 5.6 eV. It is already over 1 at 0.3 eV, the lowest energy that is looked at, so no onset is given. A clear window, in which it stays under 1 just above the plasmon, is looked for only where the plasmon lies under 5 eV.", "At 633 nm, depending on the polarisation, it reflects 72% across c and 77% along c, a contrast of 5 points.", "Between 0.5 and 5 eV, a small sphere of it in water absorbs with its most prominent peak at 2.73 eV, where its cross-section for each volume is 117 μm² per μm³ and ε is −3.2 + 2.4i for the polarisation that absorbs most. The sphere's plasmon needs ε₁ near −3.5 and a small ε₂.", "From 4.83 eV to 5.18 eV, ε₁ is negative for one polarisation and positive for another, and that is the widest of several such stretches. But to count as hyperbolic it has to be larger in size than ε₂ in both, and no such range is 0.05 eV wide. Within that stretch it comes nearest at 5.09 eV, where ε is 0.35 + 2.8i across c and −0.39 + 2.9i along c."]}, "run_times": {"this_property": ["r²SCAN single point with independent-particle optics (10 atoms, 192 k-points, 202 bands, k·p interpolation between the k-points): 3.1 min on 4 vCPUs (AMD EPYC)."]}}